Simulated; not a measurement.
{"formula": "SiO2", "space_group": "P4_32_12", "property": "core-level shift in X-ray photoemission", "of": {"line": "Si 2p", "reference": "silicon, in space group 227"}, "method": {"name": "r²SCAN without spin–orbit coupling, with a core electron taken out of one atom in a supercell of 72 atoms, and the valence electrons relaxed (ΔSCF). Our own script subtracts the reference crystal's result", "program": "VASP 6.6.1, with our DFT code and pydefect 0.10.1 for a charged supercell's images", "known_error": "In our tests on 16 lines of oxides with a gap, 11 shifts were 0.4 to 1.5 eV above the measured ones, by 1.1 on average, and the others, which were Ti's and those of the narrow-gap Bi₂O₂Se, were up to 0.8 below them."}, "notes": ["The hole leaves the supercell charged. The screening part includes a correction of +0.92 eV for its periodic images, with the electrons' permittivity of 2.3 that our DFT code gives in r²SCAN.", "Where Si is bonded to oxygen or fluorine, as here, its line is less sure than usual. In our tests on oxides, a second code's shifts differed from VASP's by 0.3 to 0.5 eV.", "Counted from the valence band's top, as the known error's measurements of such crystals are too, a shift tells as much of that top as of the atom's charge. Counted from the Fermi level, as most spectra are, the line would lie higher by up to that top's real distance from the conduction band. The top is r²SCAN's, whose error differs between kinds of state, so a small shift between two crystals with unlike tops may be the functional's.", "The reference is counted from its valence band's top, so the shift is higher than it would be from its Fermi level, by up to its gap. The reference's hole is corrected for its periodic images, and that is subtracted with it.", "The sites of Si are numbered as the structure lists them, and a value without a site is the mean over its atoms.", "A positive shift is a higher binding energy than the reference's. The initial-state part is from the level's depth in the ground state, and the screening part is positive where the hole is screened less well than in the reference. Satellites, vibrations and surfaces are left out.", "The level's depth is from the crystal's own cell, and the screening part from two runs of the supercell with the same settings, with the hole and without. There the hole's atom is a species of its own, and the others may have softer PAW files.", "The reference was calculated at its measured structure.", "The remaining notes are on the crystal's structure and ground state.", "A real form can lie above another if it is made at high pressure or temperature. DFT can also misrank two forms, as r²SCAN puts rutile above anatase, and hcp Co above bcc.", "The gap in r²SCAN is typically 20 to 30% too narrow, by our tests."], "caution": "The crystal's structure or ground state is in some doubt; see the notes after the results.", "structure": {"cell": {"a": 7.528, "c": 8.642}, "sites": [["Si", "4a", 0.085, 0.085, 0], ["Si", "8b", 0.1194, 0.675, 0.9991], ["O", "8b", 0.0577, 0.3752, 0.4042], ["O", "8b", 0.1191, 0.8835, 0.4522], ["O", "8b", 0.136, 0.2058, 0.147]], "relaxed_in": "r²SCAN", "starting_structure": "a measured one from the Crystallography Open Database"}, "values": {"binding_energy_from_the_valence_band_top_eV": 100.05, "binding_energy_shift_eV": 1.26, "initial_state_part_eV": -1.56, "screening_part_eV": 2.82, "binding_energy_from_the_valence_band_top_by_site_eV": {"Si1": 100.05, "Si2": 100.05}, "binding_energy_shift_by_site_eV": {"Si1": 1.26, "Si2": 1.25}, "initial_state_part_by_site_eV": {"Si1": -1.56, "Si2": -1.57}, "screening_part_by_site_eV": {"Si1": 2.81, "Si2": 2.82}, "counted_from": "the valence band's top", "reference_counted_from": "the valence band's top"}, "ground_state": {"method": "r²SCAN", "program": "our DFT code", "energy_above_hull_meV_per_atom": 11, "magnetic_order": "none"}, "notes_on_the_results": {"notes": ["The remaining notes are on the crystal's structure and ground state.", "The crystal lies 11 meV per atom above another structure of this formula, a measured one (COD 9005017) in space group P3_221."]}, "run_times": {"this_property": ["Our DFT code, r²SCAN DFPT permittivity and Born charges with their ground state (36 atoms, 3×3×3 k-mesh, 3×3×3 k-mesh for the density and further k-points of its own for the field's response): 17 s on 16 vCPUs (AMD EPYC).", "Our DFT code, r²SCAN DFPT permittivity and Born charges with their ground state (2 atoms, 9×9×9 k-mesh, 9×9×9 k-mesh for the density and further k-points of its own for the field's response): 3 s on 4 vCPUs (AMD EPYC).", "pydefect, image-charge correction, 2 runs: 2 s each on 4 vCPUs.", "Its runs, timed or not, include those on its reference."]}}